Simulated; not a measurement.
{"formula": "K2RaIrO4", "space_group": "I-4m2", "property": "relaxed structure and formation energy", "method": {"name": "r²SCAN", "program": "dft", "known_error": "On oxides and halides in our tests, it missed measured formation enthalpies by 0.07 eV per atom and volumes by 1% on average."}, "notes": ["A learned potential took the relaxation's first steps, and DFT finished it. No distortion of lower symmetry was looked for, except any that an order of spins or orbitals brings, so the crystal may be unstable against one.", "The values with spin–orbit coupling rest on a further run, with no atom moved and the spins started along c. All the others leave it out.", "The hull is built from a list of measured and predicted phases of these elements, in the same method. Most of those were relaxed by a learned potential and then loosely by DFT, which in a few left the potential's cell as it was.", "In our tests the cohesive energies of 22 transition metals missed by 0.4 eV per atom on average, and a compound carries its elements' errors in proportion.", "A label such as K1 counts that element's sites, in the structure's order.", "The formation energy is relative to bcc K, bcc Ra, fcc Ir and O₂ molecules.", "Our list of phases has no other structure of this formula, so none was compared.", "Nearly all the compounds of Ra from which the hull is built are copies of like elements' compounds, so a missing competing phase is likelier than usual.", "Radium has no stable isotope, so this crystal is radioactive.", "Its gap is called direct or indirect in the zone of the magnetic cell, which is twice as large as the crystal's primitive cell and folds its bands.", "With spin–orbit coupling a gap in r²SCAN is usually too narrow, so it needn't be nearer the real one than the gap without.", "The magnetic orders were compared without spin–orbit coupling, which is strong on Ir, and can change which is lowest.", "r²SCAN can choose the wrong magnetic order, or give one to a crystal that really has none."], "caution": "Some of these results are doubtful; see the notes after them.", "values": {"formation_energy_eV_per_atom": -1.724, "energy_above_hull_meV_per_atom": 0, "cohesive_energy_eV_per_atom": 4.43, "band_gap_eV": 0.98, "gap_is_direct": false, "least_direct_gap_eV": 1.03, "density_g_per_cm3": 6.37, "volume_Å3_per_atom": 18.25, "magnetic_order": "antiferromagnetic", "kind_of_order_is_decided_in_this_method": true, "net_moment_μB_per_formula_unit": 0.0, "formation_energy_with_spin_orbit_eV_per_atom": -1.728, "band_gap_with_spin_orbit_eV": 0.86, "dimensions_of_bonding": 3, "is_polar": false, "nearest_neighbours_Å": {"Ir–O": 1.91, "K–O": 2.59, "Ra–O": 2.9}, "neighbours": {"K1": "8 O at 2.90 Å [distorted KO₈ cube]", "K2": "4 O at 2.59 Å [KO₄ square]", "Ra": "8 O at 2.90 Å [distorted RaO₈ cube]", "Ir": "4 O at 1.91 Å [IrO₄ square]", "O": "1 Ir at 1.91 Å, 3 K (1 at 2.59 and 2 at 2.90 Å) and 2 Ra at 2.90 Å"}, "shortest_distances_of_other_pairs_Å": {"K–Ra": 3.61, "K–Ir": 3.61, "K–K": 3.66, "Ra–Ir": 3.66}, "lowest_mixture_of_other_formulas": [{"formula": "K4IrO4", "space_group": "C2/m", "share_of_atoms": 0.562, "formation_energy_eV_per_atom": -1.395, "structure_is_from": "the Materials Project"}, {"formula": "Ra2IrO4", "space_group": "P4/mmm", "share_of_atoms": 0.438, "formation_energy_eV_per_atom": -2.025, "structure_is_by_analogy": true}], "energy_above_that_mixture_meV_per_atom": -54}, "structure": {"cell": {"a": 6.361, "c": 7.219}, "sites": [["K", "2a", 0, 0, 0], ["K", "2c", 0, 0.5, 0.25], ["Ra", "2b", 0, 0, 0.5], ["Ir", "2d", 0, 0.5, 0.75], ["O", "8h", 0.288, 0.788, 0.25]], "relaxed_in": "r²SCAN", "before_relaxation": {"source": "a guess, made by putting other elements into another crystal's structure, with its cell estimated from like compounds, by learned potentials and a fit to DFT's volumes", "space_group": "I-4m2", "cell": {"a": 6.282, "c": 7.128}, "sites": [["K", "2a", 0, 0, 0], ["K", "2c", 0, 0.5, 0.25], ["Ra", "2b", 0, 0, 0.5], ["Ir", "2d", 0, 0.5, 0.75], ["O", "8h", 0.2847, 0.7847, 0.25]]}}, "notes_on_the_results": {"notes": ["Through its 8 O, Ra shares edges with 4 Ir, and corners with 8 Ra. Through its 4 O, Ir shares edges with 4 Ra. That count leaves out K.", "The relaxed crystal is itself among the listed phases, one built by analogy with a form of K₂BaIrO₄.", "Without a U, the gap in r²SCAN of a compound with moments on an open d shell can be several times too narrow."]}, "run_times": {"relaxation_and_ground_state": ["The learned potential PET-MAD, first guess at the structure, which DFT may not use (8 atoms): 9 s on 4 vCPUs (AMD EPYC).", "r²SCAN single point, 10 runs: from 5 s (8 atoms, 5×5×5 k-mesh, light settings) to 71 s (16 atoms, 144 k-points, spin-polarised) on 4 vCPUs, summing to 4.4 min.", "r²SCAN single point, 3 runs (spin-polarised, light settings): from 19 s to 26 s (both of those: 32 atoms, 32 k-points) on 16 vCPUs (Intel Xeon), summing to 69 s.", "r²SCAN relaxation (8 atoms, 5×5×5 k-mesh, spin-polarised, 5 steps): 40 s on 4 vCPUs (AMD EPYC).", "r²SCAN single point with band energies, 3 runs (16 atoms, 144 k-points, spin-polarised): from 13 s (bands at 6 k-points) to 43 s (bands at 61 k-points) on 16 vCPUs (AMD EPYC), summing to 74 s.", "r²SCAN single point with band energies (16 atoms, 48 k-points, bands at 12 k-points, spin-polarised): 71 s on 4 vCPUs (Intel Xeon).", "r²SCAN+SOC single point with band energies, 2 runs (16 atoms, 48 k-points): 50 s (bands at 12 k-points) and 3.0 min (with a search for the band edges over many further k-points) on 16 vCPUs (AMD EPYC).", "Together these used 2.1 vCPU-hours."]}}